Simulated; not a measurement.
{"formula": "Co3Pt", "space_group": "Pmmn", "property": "magnetocrystalline anisotropy and orbital moments", "method": {"name": "r²SCAN with spin–orbit coupling, in the projected form, by second variation, summed by tetrahedra, without the spins' canting", "program": "dft", "known_error": "On 20 ferromagnetic metals in our tests, given their measured structures and orders, it had the measured easy direction for 16 and the anisotropy constant within a factor of two for 10, but another order can reverse its sign. r²SCAN has no unique form for spins that can tilt. On 60 random magnets with small cells, in the DFT code but with smearing, older PAW data and coarser k-meshes, the spin–orbit part in its multicollinear form, which we trust less, differed from the projected form's by a median of 21%, and had the other sign for 6."}, "notes": ["The anisotropy field is 2K/M, the magnetic hardness is √(K/μ₀M²), and the bound on the energy product is for a coercivity as large as that field.", "With so heavy an element, second variation can be a third off a self-consistent result.", "The anisotropy is for 0 K, and includes the dipolar energy. We haven't tested the orbital moments against measurements.", "An element's sites are numbered as they come in the structure.", "The remaining notes are on the crystal's structure and ground state.", "r²SCAN puts the magnetic metals Cr, Fe and Co too low in energy beside many of their compounds, so one that has been made can seem unstable, most of all where that element is among its competing phases.", "r²SCAN can give a metal moments that are too large, or that the real one lacks, and can choose the wrong order."], "caution": "The crystal's structure or ground state is in some doubt; see the notes after the results.", "structure": {"origin_choice": 2, "cell": {"a": 4.118, "b": 5.183, "c": 4.495}, "sites": [["Co", "2a", 0.25, 0.25, 0.1904], ["Co", "4e", 0.25, 0.5026, 0.6573], ["Pt", "2b", 0.25, 0.75, 0.1605]], "relaxed_in": "r²SCAN", "starting_structure": "a calculated one from the Alexandria database"}, "values": {"anisotropy_constant_MJ_per_m3": 0.99, "anisotropy_energy_meV_per_magnetic_atom": 0.099, "easy_axis": "c", "hard_axis": "a", "direction_is_clear_of_the_k_point_error": true, "anisotropy_field_T": 1.7, "magnetic_hardness_parameter": 0.76, "bound_on_the_energy_product_kJ_per_m3": 426, "spin_magnetisation_T": 1.46, "orbital_moments_μB": {"spins along c": {"Co1": 0.061, "Co2": 0.079, "Pt": 0.092}, "spins along b": {"Co1": 0.08, "Co2": 0.072, "Pt": 0.1}}}, "measured": ["Measured on Co3Pt (hexagonal, P63/mmc): magnetic anisotropy constant 2 MJ/m³.", "Measured on Co3Pt (phase not stated): magnetic anisotropy constant 2 MJ/m³ (chemically ordered).", "Measured on Co3Pt (hexagonal, P63/mmc): saturation magnetisation 1.382 T."], "ground_state": {"method": "r²SCAN", "program": "dft", "energy_above_hull_meV_per_atom": 21, "magnetic_order": "ferromagnetic"}, "notes_on_the_results": {"notes": ["Spin–orbit coupling is added to the collinear state by second variation. In r²SCAN the spin moments within atomic spheres are Co1 2.01, Co2 2.05, Pt 0.38 μB. The magnetic atoms are taken to be those of Co1 and Co2.", "The easiest direction is c. Spins along b cost 0.099 meV per magnetic atom more, and along a, the hardest, 0.275. The barrier between the first two is K = 0.99 MJ/m³, to within about 0.13 from the k-points and how they are summed.", "In meV per magnetic atom, the energy along b less that along c is made of +0.125 from spin–orbit coupling in second variation with smearing, −0.024 from removing the smearing and −0.002 from the dipolar fields between the atoms (without a sample's shape). Half the change in each element's spin–orbit energy is Co −0.091, Pt +0.234. That splits what two elements cause together equally between them, and would add up to the first part if second order were exact.", "Orbital moments are means over a site's atoms, projected on orthogonalised (Löwdin) atomic orbitals, in second variation, and positive where parallel to the atom's spin.", "The dipolar part is summed over the spin density of the run without spin–orbit coupling. It leaves out each atom's field on itself, taking an atom to be all the points that lie nearest to it.", "In its projected form, r²SCAN sees the spin density only along the direction that is being tested, so a tilt of the spins away from that direction has no exchange field. Symmetry lets the spins cant when they lie along some of these directions. The projected form leaves out the energy of that canting, which can exceed the whole anisotropy, and reverse its sign.", "The finest k-mesh has 11,664 points. The directions' energies are summed on it by tetrahedra, which have no smearing but converge more slowly with the k-mesh. The density, the spin and orbital moments and the elements' shares have a Gaussian smearing of 0.1 eV. The PAW data and the cutoff, of 627 eV, are the defaults of the DFT code.", "The remaining notes are on the crystal's structure and ground state.", "The crystal lies 21 meV per atom above another structure of this formula, one from the Materials Project in space group P6_3/mmc."]}, "run_times": {"this_property": ["r²SCAN single point (8 atoms, 432 k-points, spin-polarised): 36 s on 4 vCPUs (Intel Xeon).", "NumPy and SciPy, dipolar sum over the spin density: 5 s on 4 vCPUs (Intel Xeon).", "r²SCAN single point with force-theorem magnetic anisotropy, continued from the converged state, 2 runs (8 atoms, 432 k-points, spin-polarised): 6.0 min (3,456-point k-mesh for the non-self-consistent bands) and 17 min (11,664-point k-mesh for the non-self-consistent bands) on 4 vCPUs (Intel Xeon).", "Together these used 97 vCPU-minutes."]}}